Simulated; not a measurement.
{"formula": "Sr3Mn2Cu2As4", "space_group": "P-3m1", "property": "altermagnetism and spin splitting", "method": {"name": "r²SCAN", "program": "dft", "known_error": "Its classing of a given order agreed with a second analysis for all 137 antiferromagnets in our tests, so it is as sure as the calculated order and structure."}, "notes": ["These values belong to the calculated collinear order, which may well not be the real one, and another order would have others.", "In the calculated order, spins are opposed in all of the Mn–Mn pairs at 2.98 Å and in none at 4.26 Å. The real crystal's pattern can be another.", "The remaining notes are on the crystal's structure and ground state.", "A non-collinear magnetic order, of which none was calculated, may be lower.", "r²SCAN can choose the wrong magnetic order, or give one to a crystal that really has none."], "caution": "The crystal's structure or ground state is in some doubt; see the notes after the results.", "values": {"is_altermagnet": false, "largest_spin_moment_within_a_sphere_μB": 4.06}, "structure": {"cell": {"a": 4.264, "c": 15.852}, "sites": [["Sr", "1a", 0, 0, 0], ["Sr", "2c", 0, 0, 0.2693], ["Mn", "2d", "1/3", "2/3", 0.4468], ["Cu", "2d", "1/3", "2/3", 0.8647], ["As", "2d", "1/3", "2/3", 0.1347], ["As", "2d", "1/3", "2/3", 0.6056]], "relaxed_in": "r²SCAN", "starting_structure": "a calculated one from the Alexandria database"}, "ground_state": {"method": "r²SCAN", "program": "dft", "energy_above_hull_meV_per_atom": 0, "magnetic_order": "antiferromagnetic"}, "notes_on_the_results": {"notes": ["It isn't an altermagnet, since an inversion takes one spin's atoms to the other's, which makes the two spins' bands the same at every k-point. None of the orders that were searched is one.", "The remaining notes are on the crystal's structure and ground state.", "Calculated moments can open a gap as narrow as this crystal's in one that is really a metal, as r²SCAN's do in TaSe₂, though a real gap may also be wider."]}}